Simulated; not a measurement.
{"formula": "YPSe3S", "space_group": "P-1", "property": "self-trapping of a carrier as a small polaron", "of": {"carrier": "electron"}, "method": {"name": "r²SCAN+rVV10 supercell at one k-point, searched from several distortions in PBEsol, with the carrier's self-interaction avoided by taking its energy from an orbital of the distorted, neutral cell and its forces from a run with a twentieth of it, and corrected for the cell's size", "program": "VASP 6.6.1, with our DFT code for the permittivities, and pydefect 0.10.1 for the correction", "known_error": "In 34 cases in oxides and halides, of which only three were free holes, it agreed with measurement on whether a carrier traps itself."}, "notes": ["A starting distortion around a single atom was calculated for Y and P, and for no other element.", "Only a few of the crystal's bonds and sites were distorted, so a trap elsewhere isn't ruled out.", "The remaining notes are on the crystal's structure and ground state.", "The gap in r²SCAN+rVV10 is typically 20 to 30% too narrow, by our tests."], "caution": "The crystal's structure or ground state is in some doubt; see the notes after the results.", "structure": {"cell": {"a": 6.664, "b": 6.819, "c": 7.162, "alpha": 84.92, "beta": 88.39, "gamma": 80.21}, "sites": [["Y", "2i", 0.2122, 0.1963, 0.0662], ["P", "2i", 0.3076, 0.7704, 0.7986], ["Se", "2i", 0.0753, 0.0421, 0.7341], ["Se", "2i", 0.1225, 0.533, 0.7679], ["Se", "2i", 0.4276, 0.2614, 0.3846], ["S", "2i", 0.3949, 0.7772, 0.0727]], "relaxed_in": "r²SCAN+rVV10", "starting_structure": "a calculated one from the Open Quantum Materials Database"}, "values": {"trapping_energy_eV": 0.0}, "ground_state": {"method": "r²SCAN+rVV10", "program": "our DFT code", "energy_above_hull_meV_per_atom": 15, "magnetic_order": "none"}, "notes_on_the_results": {"notes": ["The supercell has 48 atoms, and its images lie 11.0 Å apart. In that cell, at one mean-value k-point, away from Γ, VASP relaxed two starting distortions with PBEsol, in which none bound the electron, and then the likeliest of them with r²SCAN+rVV10. In r²SCAN+rVV10, at that k-point, the undistorted cell's lowest empty orbital is 39% on Y, 37% on Se and 20% on P, counting only what lies within spheres about the atoms, which would miss much of it if it is s-like.", "No self-trapped electron was found. Held on and around one Se (one with 1 P and 2 Y neighbours), it costs 0.07 eV more than a free electron at the conduction-band bottom, and is on the verge of spreading out. So the trapping energy is given as 0, though that cost is within this method's error. A large polaron, wider than the cell, isn't ruled out.", "The remaining notes are on the crystal's structure and ground state.", "Another structure of this formula, one from OQMD in space group P-1 too but with its atoms arranged differently, lies 13 meV per atom below the crystal."]}, "run_times": {"this_property": ["Our DFT code, r²SCAN single point (12 atoms, 36 k-points): 11 s on 4 vCPUs (AMD EPYC).", "Our DFT code, r²SCAN single point (12 atoms, 140 k-points): 12 s on 16 vCPUs (AMD EPYC).", "Our DFT code, r²SCAN single point with band energies, 2 runs (12 atoms, 36 k-points): 9 s (bands at 66 k-points) and 17 s (bands at 126 k-points) on 16 vCPUs (AMD EPYC).", "Our DFT code, r²SCAN single point with band energies, 2 runs (12 atoms, 36 k-points, bands at 15 k-points): 17 to 18 s each on 4 vCPUs (AMD EPYC).", "Our DFT code, r²SCAN DFPT Γ-point phonons, permittivity and Born charges with their ground state (12 atoms, 48 k-points, further k-points of its own for the field's response): 71 s on 16 vCPUs (Intel Xeon).", "pydefect, finite-size charge corrections: 5 s on 4 vCPUs (AMD EPYC)."]}}